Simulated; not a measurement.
{"film": "amorphous In–Zn oxide (In:Zn = 1:5)", "defect": "one added H", "method": "Plane-wave PAW DFT in VASP 6.6.1, with the potentials In_d, Ga_d_GW, Zn, O and H, at 450 eV, in a periodic amorphous cell of about 72 metal atoms, made self-consistent at the one k-point (¼, ¼, ¼). Each run begins with a rough one in PBEsol, which in a charged cell gives a BRMIX warning, as it starts from neutral atoms. Every run is a single point at a structure that r²SCAN relaxed in our DFT code, in a cell that a learned potential had quenched. A defect's structure is a minimum from a search about one site. It needn't be the lowest there, nor its charge the stable one. The cell has one defect for about 100 O, and a uniform background cancels any charge. Its O are matched to the perfect film's by the least movement, which also names any vacant site, and a distance from the defect is from the nearest of that site and its H. r²SCAN and LAK are meta-GGAs, and HSE06 is a screened hybrid. A shift is a core electron's binding energy, as XPS sees it, less its element's mean in the perfect cell. An initial-state shift has no hole, and is that of the depth of r²SCAN's 1s level, for the metals too. A shift with the hole comes from the cost in total energy of taking an electron from one atom's O 1s, In 3d, Ga 2p or Zn 2p shell and out of the cell, while the valence electrons relax, without spin, and the atoms and the other core electrons are held. That cost less the 1s level's depth is set against its mean over eight O, or two atoms of that metal, drawn at random from the perfect cell, and the difference is added to the initial-state shift. A defect's cell is aligned with the perfect one on the levels of the half of the atoms that lie furthest from the defect. The atoms described are any hydroxyl's O, the nearest metal to any H on metal and, where electrons are trapped, the nearby metal or pair of metals whose spheres gain most s electrons in r²SCAN. Beside an H, those must also match the metals that hold the electrons in our DFT code. If that leaves no O or no metal, the most changed one is added, which is that within 4 Å whose 1s level the defect moves most, up or down. In, Ga and Zn count as bonded to O within 2.65, 2.35 and 2.5 Å, and to H within 2.45, 2.2 and 2.25, and H to O within 1.3.", "film's_making": "The film is modelled by 6 cubic, periodic and stoichiometric cells of 150 atoms, with no surface and no hydrogen of their own. A learned potential cooled each from a melt, at 30 K/ps from 1,900 to 700 K, at no pressure. Most compositions were cooled more slowly, but those like this one then tend to crystallise. 2 more of this film's cells were dropped for beginning to crystallise. r²SCAN relaxed the cells to zero pressure, though a cube keeps a shear stress of about 1 GPa, and aged them: it put a vacancy (neutral, and +2) or a proton at each O, or a hydride beside each metal atom, relaxed, undid that and relaxed again, and kept any form that was over 0.04 eV lower with no O–O or metal–metal bond. A wider search can still find lower ones. A sputtered or ALD film isn't made so, and its structure may differ.", "known_errors": "An initial-state shift can have the wrong sign beside a defect: in our first 450 or so defects, r²SCAN's hole added 0.4 to 1.0 eV at a hydroxyl, and took 0.3 to 1.0 eV from a metal with trapped electrons, 0.2 ± 0.1 from a hydride's metal and 0.1 ± 0.2 from an O beside a vacancy. Beside a charged defect that was alone, with no free carriers, the shifts would be roughly 0.2 eV higher for each positive charge and lower for each negative one, which can be 100% of them, and that isn't added. The few drawn atoms leave the zero of the shifts with a hole unsure by about 0.04 eV, or 8% of a shift of 0.5 eV. In five defects' cells, a cutoff of 600 eV or four k-points moved r²SCAN's shifts by at most 0.01 eV, or 2% of their mean size. Between gases, such shifts were within about 5% of those of PySCF with all electrons, though each metal had only two or three gases. No larger cell was tried, and no second code has repeated a film.", "lab_check": "Against hydroxyls' measured O 1s shifts in eight crystalline hydroxides and oxyhydroxides, r²SCAN's were 14% (0.16 eV) off on average, mostly too small, which passes our bar of 25%. LAK's and HSE06's were 12% off. In amorphous InGaZnO₄, ZnGa₂O₄ and ZnAl₂O₄, seven separations of O 1s from a metal's line, less the same in that metal's own oxide, were 92% (0.23 eV) off in r²SCAN, which misses that bar, though the sources themselves scatter by 0.1 to 0.3 eV. The shifts of metal–metal bonds in GaSe and InSe had the right sign and were 33% too small, but are too few for a test. No shift at a vacancy or a hydride was checked.", "series": "XPS shifts: added H atoms in amorphous In–Zn oxide (In:Zn = 1:5)", "cell": {"name": "cell 1, site 148", "atoms_with_no_defect": "In12 Zn60 O78", "side_Å": 12.31, "film's_density_g/cm³": 5.92}, "charge": "−1", "hydrogen_is": "H on metal", "atoms_within_4_Å_of_the_defect_or_described_below,_by_their_numbers_in_this_cell,_xyz_in_Å": "H 150: 0.00 0.00 0.00; Zn 34: 1.30 0.55 0.84; Zn 13: -0.95 -1.39 -0.28; Zn 41: 0.94 -0.76 -2.09; O 98: 0.81 -2.31 -0.68; O 143: -1.77 1.86 -0.27; Zn 42: -1.53 0.71 -2.02; O 90: 0.46 1.80 2.07; O 148: 0.77 1.18 -2.49; O 118: -2.66 -0.69 -0.96; O 106: -2.07 -0.31 2.17; O 111: 2.69 1.44 -0.17; Zn 62: -0.69 2.91 0.97; O 78: 2.44 -0.63 1.89; O 149: -0.85 -1.00 -2.92; Zn 70: -0.57 0.59 3.15; Zn 55: 2.43 -2.19 0.54; In 1: -3.25 0.75 0.56; O 113: -1.55 -2.99 0.67; Zn 14: 1.74 2.58 -1.48; O 109: 0.30 3.56 -0.62; Zn 16: 3.64 0.08 -1.30; O 95: 2.77 -1.25 -2.42; Zn 61: -2.17 -2.28 2.31; Zn 68: 0.23 -3.86 0.54", "about_this_form": ["This form came from a search for H on metal, which usually isn't the lowest at this charge: in r²SCAN a hydroxyl beside a metal–metal bond is often lower."], "atoms": [{"line": "O 1s of atom 98", "is": "the most changed O within 4 Å", "neighbours_(and_how_many_O_each_metal_has)": "Zn at 2.03 Å (3 O), Zn at 2.03 Å (5 O), Zn at 2.05 Å (4 O), Zn at 2.10 Å (4 O), Zn at 2.23 Å (5 O)", "from_the_defect_Å": 2.54, "in_the_perfect_film": "Zn at 1.92 Å (4 O), Zn at 1.96 Å (4 O), Zn at 1.96 Å (4 O), Zn at 2.09 Å (5 O)", "moved_from_there_Å": 1.48, "initial-state_shift_in_r²SCAN_eV": -0.34, "of_which_the_change_from_the_perfect_film_eV": -0.39, "shift_with_the_hole_eV": {"r²SCAN": -0.48, "LAK": -0.51, "HSE06": -0.5}}, {"line": "Zn 2p of atom 34", "is": "the nearest metal to an H on metal", "neighbours": "O at 1.94, 1.94 and 1.95 Å; H at 1.64 Å; nearest metal Zn at 2.97 Å", "from_the_defect_Å": 1.64, "in_the_perfect_film": "O at 1.91, 1.93, 1.96 and 1.99 Å; nearest metal Zn at 2.79 Å", "moved_from_there_Å": 0.14, "initial-state_shift_in_r²SCAN_eV": 0.42, "of_which_the_change_from_the_perfect_film_eV": 0.71, "shift_with_the_hole_eV": {"r²SCAN": 0.07, "LAK": 0.03, "HSE06": 0.05}}], "other_atoms_within_4_Å": {"columns": "the atom (and its neighbours), its distance from the defect in Å, its initial-state shift in r²SCAN, and the change in that from the perfect film, in eV", "rows": ["Zn 13 (3 O and 1 H, was 4 O) 1.71 0.65 0.62", "Zn 41 (4 O) 2.41 0.24 0.38", "O 143 (InZn3) 2.58 -0.65 -0.12", "Zn 42 (5 O) 2.63 0.18 0.12", "O 90 (Zn4) 2.78 0.29 -0.06", "O 148 (Zn4) 2.86 -0.31 0.04", "O 118 (InZn3) 2.91 -0.18 -0.06", "O 106 (InZn3, was Zn4) 3.01 0.22 0.03", "O 111 (Zn4) 3.05 -0.04 0.03", "Zn 62 (4 O) 3.14 -0.27 0.05", "O 78 (InZn3) 3.15 0.02 0.30", "O 149 (InZn3) 3.20 -0.01 0.07", "Zn 70 (4 O) 3.25 0.22 0.05", "Zn 55 (5 O) 3.31 -0.01 0.00", "In 1 (5 O) 3.38 -0.04 -0.17", "O 113 (Zn4) 3.43 0.17 -0.05", "Zn 14 (4 O) 3.45 -0.44 0.08", "O 109 (Zn4) 3.63 -0.17 0.03", "Zn 16 (4 O) 3.87 -0.17 -0.22", "O 95 (Zn4) 3.89 -0.34 -0.23", "Zn 61 (4 O) 3.90 -0.10 -0.17", "Zn 68 (4 O) 3.90 0.14 -0.15"]}, "initial-state_shifts_in_r²SCAN_of_the_cell's_78_O": {"mean_change_from_the_perfect_film_of_the_12_within_4_Å_eV": -0.03, "greatest_eV": {"here": 0.86, "at_the_same_sites_in_the_perfect_film": 1.0}, "number_over_+0.8_eV": {"here": 1, "at_the_same_sites_in_the_perfect_film": 1}}, "rough_addition_to_the_shifts_beside_the_defect_if_it_were_alone,_with_no_background_or_free_carriers,_as_a_point_charge_in_the_film's_calculated_static_permittivity_eV": -0.23, "mean_seconds_for_one_hole_on_16_vCPUs,_with_the_last_two_starting_from_r²SCAN's_orbitals": {"the start in PBEsol": 167, "r²SCAN": 263, "LAK": 490, "HSE06": 1961}, "run_times": ["r²SCAN ground state, with core levels and field gradients, in VASP, 2 runs (150 to 151 atoms): 479 to 570 s each on 16 vCPUs (AMD EPYC, Intel Xeon).", "single points with a core hole in r²SCAN, then LAK, then HSE06, in VASP, 2 runs (151 atoms): 2,298 to 3,469 s each on 16 vCPUs (AMD EPYC).", "LAK ground state, with core levels and field gradients, in VASP (151 atoms): 414 s on 16 vCPUs (AMD EPYC).", "HSE06 ground state, with core levels and field gradients, in VASP (151 atoms): 2,592 s on 16 vCPUs (Intel Xeon)."]}